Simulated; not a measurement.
{"formula": "Tl3Cu3Ta2S8", "space_group": "C2", "property": "point defect", "of": {"defect": "Ta on Cu's site", "site": ["Cu", "4c", 0.1263, 0.2452, 0.6808]}, "method": {"name": "HSE06 supercell at one k-point, with the atoms held where r²SCAN+rVV10 left them after a search in PBEsol, and corrected for its size", "program": "VASP 6.6.1, with our DFT code for the band gap and the permittivities, and pydefect 0.10.1 for the correction"}, "notes": ["Charges from +4 to −4 were calculated, in a supercell of 64 atoms whose images lie 11.7 Å apart. There, at one mean-value k-point, away from Γ, VASP relaxed 39 defect structures with PBEsol, and then, with r²SCAN+rVV10, the best at each charge that the defect held. A relaxation stops, often at its first step in the second functional, once it is predicted to gain under 4 meV more in the first or 8 meV in the second, and that gain is counted. One that runs out of steps may have up to 50 meV left. The size correction (after Kumagai and Oba) uses a static permittivity of 13.4 to 18.8 by axis. Of two sites it is on the one that is lowest at a charge of +4, by 0.05 eV in PBEsol. Its other charges were started only there, and on another site its levels may differ.", "Where Ta has a partly filled d or f shell, its levels are less sure, since its structures and spins come from semilocal functionals, and a hybrid too can misplace such a shell.", "Only the nearest neighbours are listed, so longer bonds may be left out.", "The remaining notes are on the crystal's structure and ground state.", "r²SCAN+rVV10 puts Cu's and Ag's filled d levels too high, so such a compound's gap is typically 0.6 to 1.1 eV too narrow, and can close.", "With spin–orbit coupling a gap in r²SCAN+rVV10 is usually too narrow, so it needn't be nearer the real one than the gap without."], "caution": "Some of these results are doubtful; see the notes after them.", "values": {"host_band_gap_eV": 2.62, "stable_charges": [2, 1, 0, -1], "transition_levels": [{"charges": "+2/+1", "above_valence_band_eV": 0.59, "below_conduction_band_eV": 2.03}, {"charges": "+1/0", "above_valence_band_eV": 1.37, "below_conduction_band_eV": 1.25}, {"charges": "0/-1", "above_valence_band_eV": 2.51, "below_conduction_band_eV": 0.11}]}, "structure": {"cell": {"a": 19.234, "b": 5.514, "c": 7.237, "beta": 96.31}, "sites": [["Tl", "2a", 0, 0, 0], ["Tl", "4c", 0.1785, 0.5091, 0.2071], ["Cu", "2b", 0, 0.747, 0.5], ["Cu", "4c", 0.1263, 0.2452, 0.6808], ["Ta", "4c", 0.1317, 0.7449, 0.6911], ["S", "4c", 0.0383, 0.5094, 0.7564], ["S", "4c", 0.0945, 0.9798, 0.436], ["S", "4c", 0.1663, 1.0016, 0.9319], ["S", "4c", 0.2191, 0.4918, 0.6293]], "relaxed_in": "r²SCAN+rVV10", "starting_structure": "a calculated one from the Materials Project"}, "ground_state": {"method": "r²SCAN+rVV10", "program": "our DFT code", "energy_above_hull_meV_per_atom": 0, "magnetic_order": "none"}, "notes_on_the_results": {"notes": ["VASP then ran HSE06 on seven of the defect's structures and on the perfect cell, with the atoms held. Those are the states that were stable in r²SCAN or might become so, with any other spin that lay lowest in PBEsol but that neither of the two could hold, and the hybrid hasn't tested any other charge. The valence-band top is the perfect cell's highest level, moved by r²SCAN's step from its k-point to the true top, and the gap of 2.6 eV is HSE06's by our DFT code. These values leave out spin–orbit coupling, which narrows the ground state's gap by 0.22 eV.", "As the Fermi level rises through the gap, the defect's charge goes from +2 to +1, then 0, then −1. (+2/+1) lies 0.59 eV above the valence-band top and 2.03 eV below the conduction-band bottom. (+1/0) lies 1.37 eV above the valence-band top and 1.25 eV below the conduction-band bottom. (0/−1) lies 2.51 eV above the valence-band top and 0.11 eV below the conduction-band bottom.", "Counting from the valence-band top, the study from r²SCAN+rVV10's energies, in the same gap, has (+3/+2) at 0.01 eV; (+2/+1) at 0.72 eV; (+1/0) at 1.44 eV; (0/−1) at 2.36 eV.", "At a charge of +2, it has 4 S at 2.33 to 2.38 Å and 2 Ta at 2.87 Å, where Cu had 4 S at 2.31 to 2.34 Å and 2 Ta at 2.76 Å. At a charge of +1, with one unpaired electron and 80% of the atoms' spin on three Ta, it has 4 S at 2.34 to 2.39 Å and 2 Ta at 2.88 Å, where Cu had 4 S at 2.31 to 2.34 Å and 2 Ta at 2.76 Å. At a charge of 0, it has 4 S at 2.34 to 2.39 Å and 2 Ta at 2.89 Å, where Cu had 4 S at 2.31 to 2.34 Å and 2 Ta at 2.76 Å. At a charge of −1, with one unpaired electron and 63% of the atoms' spin on two Ta, it has 4 S at 2.35 to 2.39 Å and 2 Ta at 2.89 to 2.92 Å, where Cu had 4 S at 2.31 to 2.34 Å and 2 Ta at 2.76 Å.", "In r²SCAN another spin lay about as low at a charge of +2. The hybrid may not have been run with that spin, so such a charge may be more stable than it seems here.", "The level (0/−1) lies so near the conduction-band bottom that the charge −1 may not be stable. In such a compound of Tl, HSE06's gap may be too wide as well as too narrow, and the levels' depths err with it."], "on_the_method": {"known_error": "This sort of defect wasn't checked systematically, but donors' levels deeper than 0.1 eV were 0.3 eV from measured ones on average, and anion vacancies' 0.5 eV."}}, "run_times": {"this_property": ["Our DFT code, r²SCAN single point (16 atoms, 30 k-points): 19 s on 4 vCPUs (AMD EPYC).", "Our DFT code, r²SCAN single point (16 atoms, 135 k-points): 12 s on 16 vCPUs (AMD EPYC).", "Our DFT code, r²SCAN single point with band energies, 2 runs (16 atoms, 30 k-points): 11 s (bands at 27 k-points) and 27 s (bands at 79 k-points) on 16 vCPUs (AMD EPYC).", "Our DFT code, HSE06 single point with band energies (16 atoms, 30 k-points, bands at 2 k-points): 3.1 min on 16 vCPUs (Intel Xeon).", "Our DFT code, r²SCAN single point with band energies (16 atoms, 48 k-points, bands at 4 k-points): 36 s on 4 vCPUs (Intel Xeon).", "Our DFT code, r²SCAN DFPT Γ-point phonons, permittivity and Born charges with their ground state (16 atoms, 48 k-points, further k-points of its own for the field's response): 2.4 min on 16 vCPUs (Intel Xeon).", "Our DFT code, r²SCAN DFPT Γ-point phonons with their ground state (16 atoms, 162 k-points): 4.1 min on 16 vCPUs (Intel Xeon).", "pydefect, finite-size charge corrections, 52 runs: 2 to 4 s each on 4 vCPUs, summing to 2.5 min.", "Its runs, timed or not, include those on the perfect crystal, and the semilocal search for the defect's structures."]}}